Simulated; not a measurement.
{"formula": "Ni5PdPt6", "space_group": "Immm", "property": "Bader charges", "method": {"name": "r²SCAN, with Bader's analysis of the density", "program": "our DFT code", "known_error": "In our tests on over 100 crystals, our DFT code's and VASP's mean charges of an element differed by 0.01 e in the median, and by about 0.3 e at most, in perchlorates, where our DFT code's match a calculation with all the electrons."}, "notes": ["A Bader charge is not an oxidation state: in a salt it's usually smaller, and in an alloy it also counts how the atoms share the space.", "Our own script averages the atoms' charges, and gives any maximum of the density on a bond between two like atoms of a non-metal or metalloid to those atoms.", "Electrons between the atoms, as in an electride, count as an atom's unless the density has a maximum there.", "The values leave out spin–orbit coupling.", "The remaining notes are on the crystal's structure and ground state.", "r²SCAN can give a metal moments that are too large, or that the real one lacks, and can choose the wrong order."], "structure": {"cell": {"a": 3.844, "b": 7.316, "c": 11.501}, "sites": [["Ni", "2a", 0, 0, 0], ["Ni", "4i", 0, 0, 0.3362], ["Ni", "4j", 0.5, 0, 0.1731], ["Pd", "2d", 0.5, 0, 0.5], ["Pt", "4h", 0, 0.2661, 0.5], ["Pt", "8l", 0, 0.2406, 0.1686]], "relaxed_in": "r²SCAN", "starting_structure": "a calculated one from the Alexandria database"}, "values": {"mean_charges_e": {"Ni": 0.45, "Pd": 0.03, "Pt": -0.38}, "mean_basin_volumes_Å3": {"Ni": 9.9, "Pd": 13.8, "Pt": 16.4}}, "ground_state": {"method": "r²SCAN", "program": "our DFT code", "energy_above_hull_meV_per_atom": 17, "magnetic_order": "ferromagnetic"}, "run_times": {"this_property": ["Our DFT code, r²SCAN single point with Bader charges (12 atoms, 540 k-points, spin-polarised): 51 s on 16 vCPUs (Intel Xeon)."]}}